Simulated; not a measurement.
{"formula": "Sr2GdCu2RuO8", "space_group": "P4/mmm", "property": "Bader charges", "method": {"name": "r²SCAN+U (U = 3 eV on Cu), with Bader's analysis of the density", "program": "our DFT code", "known_error": "In our tests on over 100 crystals, our DFT code's and VASP's mean charges of an element differed by 0.01 e in the median, and by about 0.3 e at most, in perchlorates, where our DFT code's match a calculation with all the electrons."}, "notes": ["Sites are numbered by element in the order of the structure's list, and are given only where an element's atoms differ by 0.05 e or more.", "A Bader charge is not an oxidation state: in a salt it's usually smaller, and in an alloy it also counts how the atoms share the space.", "Our own script averages the atoms' charges, and gives any maximum of the density on a bond between two like atoms of a non-metal or metalloid to those atoms.", "The remaining notes are on the crystal's structure and ground state.", "A real form can lie above another if it is made at high pressure or temperature. DFT can also misrank two forms, as r²SCAN puts rutile above anatase, and hcp Co above bcc.", "r²SCAN+U can choose the wrong magnetic order, or give one to a crystal that really has none.", "Where Cu is beyond divalent, the gap and the moments can be false: r²SCAN with a U gave both to LaCuO₃, whose films are paramagnetic metals (Wang et al., arXiv:2504.07369, 2025)."], "caution": "The crystal's structure or ground state is in some doubt; see the notes after the results.", "structure": {"cell": {"a": 3.853, "c": 11.535}, "sites": [["Sr", "2g", 0, 0, 0.3062], ["Gd", "1a", 0, 0, 0], ["Cu", "2h", 0.5, 0.5, 0.1417], ["Ru", "1d", 0.5, 0.5, 0.5], ["O", "2e", 0, 0.5, 0.5], ["O", "2h", 0.5, 0.5, 0.3325], ["O", "4i", 0, 0.5, 0.1281]], "relaxed_in": "r²SCAN+U (U = 3 eV on Cu)", "starting_structure": "a calculated one from the Materials Project"}, "values": {"mean_charges_e": {"Sr": 1.65, "Gd": 2.14, "Cu": 1.12, "Ru": 2.15, "O": -1.23}, "charges_of_unlike_sites_e": {"O1": -1.1, "O2": -1.21, "O3": -1.3}, "mean_basin_volumes_Å3": {"Sr": 16.4, "Gd": 13.6, "Cu": 9.3, "Ru": 9.4, "O": 12.1}}, "ground_state": {"method": "r²SCAN+U", "program": "our DFT code", "energy_above_hull_meV_per_atom": 28, "magnetic_order": "antiferromagnetic"}, "notes_on_the_results": {"notes": ["The remaining notes are on the crystal's structure and ground state.", "Another structure of this formula, one from the Materials Project in space group P4/mbm, lies 13 meV per atom below the crystal.", "The crystal has moments on Ru, which has no U, and in our tests on such compounds the gap in r²SCAN+U was typically a third of HSE06's.", "The ground state leaves out spin–orbit coupling, which is strong on Ru, and can change or remove the moments, and with them the order and any gap."]}, "run_times": {"this_property": ["Our DFT code, r²SCAN+U single point with Bader charges (28 atoms, 128 k-points, spin-polarised): 70 s on 16 vCPUs (AMD EPYC)."]}}